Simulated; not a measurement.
{"formula": "Pu3Cl3F5", "space_group": "P-62m", "property": "magnetic ground state among collinear orders", "method": {"name": "r²SCAN+U (U = 1 eV on Pu)", "program": "dft", "known_error": "Our tests don't give its error for the magnetic order of a compound of Np or Pu, and it can choose the wrong order, or give one to a crystal that really has none."}, "notes": ["The moments are spins alone, and a site's is that within a sphere whose radius is about 0.4 of its atom's shortest bond.", "The values with spin–orbit coupling rest on a further run, with no atom moved and the spins started along c. All the others leave it out. A small change in an actinide's spin doesn't show that the coupling matters little.", "The polarisation is averaged over about 0.1 eV.", "The moments on plutonium are the spins alone, without the orbital moment, which opposes the spin and is usually as large or larger. The real moments on plutonium, and their order, may be quite different, and in many such metals they vanish. With five 5f electrons plutonium's real moment is about 1 μB at most, and with six it is zero, so a larger spin here doesn't mean a larger real moment."], "caution": "Some of these results are doubtful; see the notes after them.", "structure": {"cell": {"a": 7.364, "c": 5.516}, "sites": [["Pu", "3f", 0.3549, 0, 0], ["Cl", "3g", 0.3236, 0, 0.5], ["F", "2c", "1/3", "2/3", 0], ["F", "3f", 0.7142, 0, 0]], "relaxed_in": "r²SCAN+U (U = 1 eV on Pu)", "starting_structure": "a calculated one from the Alexandria database"}, "values": {"magnetic_order": "ferromagnetic", "kind_of_order_is_decided_in_this_method": false, "net_moment_μB_per_formula_unit": 16.0, "magnetisation_T": 0.72, "site_moments_μB": {"Pu": 4.71}, "spin_polarisation_at_fermi_level_percent": 100, "whole_band_gap_of_the_insulating_spin_eV": 5.76, "with_spin_orbit": {"sizes_of_spin_moments_μB": {"Pu": 4.55}, "net_spin_moment_μB_per_formula_unit": 15.56}, "without_it_on_the_same_k_points": {"sizes_of_spin_moments_μB": {"Pu": 4.71}, "net_spin_moment_μB_per_formula_unit": 16.0}, "list_of_orders": [{"order": "parallel spins", "energy_meV_per_magnetic_atom": 0}, {"order": "spins opposed in 1/3 of the Pu–Pu pairs at 4.12 Å, 2/3 at 4.53 Å, none at 5.52 Å and 2/3 at 7.36 Å", "energy_meV_per_magnetic_atom": 2.2}, {"order": "spins opposed in 2/3 of the Pu–Pu pairs at 4.12 Å, none at 4.53 Å, none at 5.52 Å and 2/3 at 7.36 Å", "energy_meV_per_magnetic_atom": 2.2}, {"order": "spins opposed in 2/3 of the Pu–Pu pairs at 4.12 Å, 2/3 at 4.53 Å, none at 5.52 Å and none at 7.36 Å", "energy_meV_per_magnetic_atom": 3.1}]}, "ground_state": {"method": "r²SCAN+U", "program": "dft", "energy_above_hull_meV_per_atom": 98}, "notes_on_the_results": {"notes": ["By their coarse meshes of k-points, the list's energies can be several meV off.", "The lowest calculated mixture of competing phases rests on the fitted energy of Pu, with which that metal's compounds can be off by 1 eV for each of its atoms. Alloys and other metal-rich compounds of Pu are left out in r²SCAN+U, and one of them might lower the mixture.", "The magnetic order is undecided, since the lowest states are too close to rank with confidence. One of them has opposed spins and no net moment, and the values are for another. The pairs that Cl or F bridges at over 140° are Pu–F–Pu at 4.53 Å (141°); and Pu–Cl–Pu at 5.52 Å (170°).", "This is the lowest state found from ten collinear starts. The list's distances and energies, per Pu, are from rougher runs with fewer k-points, on the structure relaxed from parallel spins. With the full k-points, and relaxed only where that promised a gain, the best other state of short period (spins opposed in 2/3 of the pairs at 4.12 Å, 2/3 at 4.53 Å, none at 5.52 Å and 2/3 at 7.36 Å) lies 2.6 meV per Pu higher. An order that turns over less often, as with two layers up and two down, or unevenly, as with one spin in four, lies closer to parallel spins, at +1.8 meV per Pu with the full k-points, but isn't counted as the best other state. At least one more order whose period is longer than the shortest in its direction lies closer too, and isn't counted either. The list leaves out further states, from +3.2 up.", "The electrons with a U may settle in several states, and this is the lowest that a search found in this cell.", "It is a half-metal, with its gap in the minority spin.", "The crystal comes out as a metal with its U, which suits insulators: a U favours moments, and an order of charges or orbitals that would open a gap can be missed."]}}